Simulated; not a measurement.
{"series": "Core levels after adsorption of the compounds MEt3 on bare Cu(111)", "what_changes": "the central atom M", "about": "These values are gathered from the members' own records, and the series may have further members that aren't given here. A pair of members is compared in the methods that have both. The methods disagree on it if two put it in opposite orders, each by more than any stated margin, and it's otherwise too close to tell if one is within that margin. Signs are counted likewise. A percentage is null where the mean size is within the margin. Agreement between methods doesn't show that they're right.", "quantities": [{"quantity": "shift of the named atom's line from the free molecule's, in eV", "methods_and_checks": ["Plane-wave PAW DFT in VASP 6.6.1, as the difference of total energies with and without a core hole, corrected on a surface for the hole's periodic images. Each functional takes the same structure, which r²SCAN+rVV10 in our DFT code relaxed, mostly from a learned potential's proposal. Each element's binding energies are tied to one measured line, so the functionals' agreement on their size shows little, and it's their changes between members that test them. The runs have a frozen core, and on our test molecules r²SCAN's 2p shifts of Al, Si, P and S were on average 6 to 7% larger than all-electron PySCF's, by up to 0.6 eV, and some metals' were off by as large a share or more. A small shift whose initial- and final-state parts nearly cancel can be off by a larger one. A member with unlike atoms of an element gives the sort that its note names. Unless the quantity names an element, that atom can be of another element from one member to the next, as the one that binds comes first. Outside metals each face has its own zero, its vacuum level, so a change of binding energy between faces includes that of their potentials, and spectra wouldn't show it as it stands. Members can differ in their site and coverage, and their own records have the known errors."], "members": [{"member": "AlEt3", "note": "2p3/2 of Al in AlEt3, bonded to 3 C, and to 3 Cu of the surface; counted from free AlEt3's Al bonded to 3 C; its sort is unchecked against measurements", "r²SCAN": -1.81, "RPBE": -1.92, "PBEsol": -1.71}, {"member": "GaEt3", "note": "2p3/2 of Ga in GaEt3, bonded to 3 C, and to 3 Cu of the surface; counted from free GaEt3's Ga bonded to 3 C; its sort is unchecked against measurements", "r²SCAN": -2.38, "RPBE": -2.46, "PBEsol": -2.25}], "agreement": {"margin": 0.1, "all methods": {"on_each_member's_sign": {"agree": 2, "disagree": 0}, "on_each_pair's_order": {"agree": 1, "disagree": 0}}, "RPBE against r²SCAN": {"on_each_member's_sign": {"agree": 2, "disagree": 0}, "on_each_pair's_order": {"agree": 1, "disagree": 0}, "mean_difference": -0.095, "mean_absolute_difference_as_percent_of_the_mean_size": 4.5, "mean_absolute_difference_in_changes_between_members_as_percent_of_their_mean_size": 5.3}, "PBEsol against r²SCAN": {"on_each_member's_sign": {"agree": 2, "disagree": 0}, "on_each_pair's_order": {"agree": 1, "disagree": 0}, "mean_difference": 0.115, "mean_absolute_difference_as_percent_of_the_mean_size": 5.5, "mean_absolute_difference_in_changes_between_members_as_percent_of_their_mean_size": 5.3}}}, {"quantity": "C 1s binding energy from the Fermi level, in eV", "methods_and_checks": ["Plane-wave PAW DFT in VASP 6.6.1, as the difference of total energies with and without a core hole, corrected on a surface for the hole's periodic images. Each functional takes the same structure, which r²SCAN+rVV10 in our DFT code relaxed, mostly from a learned potential's proposal. Each element's binding energies are tied to one measured line, so the functionals' agreement on their size shows little, and it's their changes between members that test them. The runs have a frozen core, and on our test molecules r²SCAN's 2p shifts of Al, Si, P and S were on average 6 to 7% larger than all-electron PySCF's, by up to 0.6 eV, and some metals' were off by as large a share or more. A small shift whose initial- and final-state parts nearly cancel can be off by a larger one. A member with unlike atoms of an element gives the sort that its note names. Unless the quantity names an element, that atom can be of another element from one member to the next, as the one that binds comes first. Outside metals each face has its own zero, its vacuum level, so a change of binding energy between faces includes that of their potentials, and spectra wouldn't show it as it stands. Members can differ in their site and coverage, and their own records have the known errors."], "members": [{"member": "AlEt3", "note": "1s of C in AlEt3, bonded to 2 H, C and Al, and to Cu of the surface; its sort is unchecked against measurements", "r²SCAN": 283.61, "RPBE": 283.67, "PBEsol": 283.73}, {"member": "GaEt3", "note": "1s of C in GaEt3, bonded to 2 H, C and Ga; its sort is unchecked against measurements", "r²SCAN": 282.99, "RPBE": 283.05, "PBEsol": 283.08}], "agreement": {"margin": 0.1, "all methods": {"on_each_member's_sign": {"agree": 2, "disagree": 0}, "on_each_pair's_order": {"agree": 1, "disagree": 0}}, "RPBE against r²SCAN": {"on_each_member's_sign": {"agree": 2, "disagree": 0}, "on_each_pair's_order": {"agree": 1, "disagree": 0}, "mean_difference": 0.06, "mean_absolute_difference_as_percent_of_the_mean_size": 0.0, "mean_absolute_difference_in_changes_between_members_as_percent_of_their_mean_size": 0.0}, "PBEsol against r²SCAN": {"on_each_member's_sign": {"agree": 2, "disagree": 0}, "on_each_pair's_order": {"agree": 1, "disagree": 0}, "mean_difference": 0.105, "mean_absolute_difference_as_percent_of_the_mean_size": 0.0, "mean_absolute_difference_in_changes_between_members_as_percent_of_their_mean_size": 4.8}}}, {"quantity": "shift from the substrate's own line, of a surface atom that the species has changed, in eV", "methods_and_checks": ["Plane-wave PAW DFT in VASP 6.6.1, as the difference of total energies with and without a core hole, corrected on a surface for the hole's periodic images. Each functional takes the same structure, which r²SCAN+rVV10 in our DFT code relaxed, mostly from a learned potential's proposal. Each element's binding energies are tied to one measured line, so the functionals' agreement on their size shows little, and it's their changes between members that test them. The runs have a frozen core, and on our test molecules r²SCAN's 2p shifts of Al, Si, P and S were on average 6 to 7% larger than all-electron PySCF's, by up to 0.6 eV, and some metals' were off by as large a share or more. A small shift whose initial- and final-state parts nearly cancel can be off by a larger one. A member with unlike atoms of an element gives the sort that its note names. Unless the quantity names an element, that atom can be of another element from one member to the next, as the one that binds comes first. Outside metals each face has its own zero, its vacuum level, so a change of binding energy between faces includes that of their potentials, and spectra wouldn't show it as it stands. Members can differ in their site and coverage, and their own records have the known errors."], "members": [{"member": "AlEt3", "note": "2p3/2 of surface Cu bonded to 9 Cu, and to C and Al of the species; its sort is unchecked against measurements", "r²SCAN": -0.03, "RPBE": -0.03, "PBEsol": -0.02}, {"member": "GaEt3", "note": "2p3/2 of surface Cu bonded to 9 Cu, and to Ga of the species; its sort is unchecked against measurements", "r²SCAN": -0.16, "RPBE": -0.17, "PBEsol": -0.18}], "agreement": {"margin": 0.1, "all methods": {"on_each_member's_sign": {"agree": 1, "disagree": 0, "too_close_to_tell": 1}, "on_each_pair's_order": {"agree": 1, "disagree": 0}}, "RPBE against r²SCAN": {"on_each_member's_sign": {"agree": 1, "disagree": 0, "too_close_to_tell": 1}, "on_each_pair's_order": {"agree": 1, "disagree": 0}, "mean_difference": -0.005, "mean_absolute_difference_as_percent_of_the_mean_size": null, "mean_absolute_difference_in_changes_between_members_as_percent_of_their_mean_size": 7.7}, "PBEsol against r²SCAN": {"on_each_member's_sign": {"agree": 1, "disagree": 0, "too_close_to_tell": 1}, "on_each_pair's_order": {"agree": 1, "disagree": 0}, "mean_difference": -0.005, "mean_absolute_difference_as_percent_of_the_mean_size": null, "mean_absolute_difference_in_changes_between_members_as_percent_of_their_mean_size": 23.1}}}]}